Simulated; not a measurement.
{"formula": "BaSr4In", "space_group": "P4/mmm", "property": "magnetic ground state among collinear orders", "method": {"name": "r²SCAN", "program": "dft", "known_error": "On metals with no moment on V to Ni or in an f shell in our tests, it told rightly whether a magnet has a net moment or is an antiferromagnet in 4 of 7, gave moments to 7 of 18 that have no magnetic order, and made weak magnets' moments several times too large. Its competing phases and elements may have used any of our builds. Put on one zero, their energies agreed within 0.13 meV per atom in nine of ten, but about one magnetic run in fifty ended in another state."}, "notes": ["The moments are spins alone, and a site's is that within a sphere whose radius is about 0.4 of its atom's shortest bond.", "A label such as Sr2 counts that element's sites, in the structure's order."], "caution": "Some of these results are doubtful; see the notes after them.", "structure": {"cell": {"a": 4.104, "c": 17.857}, "sites": [["Ba", "1a", 0, 0, 0], ["Sr", "2g", 0, 0, 0.3885], ["Sr", "2h", 0.5, 0.5, 0.1982], ["In", "1d", 0.5, 0.5, 0.5]], "relaxed_in": "r²SCAN", "starting_structure": "a calculated one from the Alexandria database"}, "values": {"magnetic_order": "antiferromagnetic", "kind_of_order_is_decided_in_this_method": true, "net_moment_μB_per_formula_unit": 0.0, "site_moments_μB": {"Sr2": [0.04, -0.04], "In": [0.16, -0.16]}}, "ground_state": {"method": "r²SCAN", "program": "dft", "energy_above_hull_meV_per_atom": 38}, "notes_on_the_results": {"notes": ["By their coarse meshes of k-points, the list's energies can be several meV off.", "Spins are parallel out to 17.41 Å, and opposed in all of the In–In pairs at 17.86 Å and in all at 18.32 Å. The spins form alternating (001) layers, 17.9 Å apart. DFT often gives a metal weak moments that the real one lacks, so this one's may not be real.", "This is the lowest state found from 12 collinear starts. The list's distances and energies, per In, are from rougher runs with fewer k-points, on one structure close to the final one. The order that ends lowest has none at 4.10 Å and all at 17.86 Å opposed. With the two compared states relaxed and with the full k-points, this state lies 171 meV per In below parallel spins.", "Parallel spins lie far closer to this order in the list, so they have a lower state than the one that was relaxed. The final difference is then too large for a coupling of the spins."]}}